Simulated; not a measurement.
{"formula": "ZrRhPdPt", "space_group": "Pmmm", "property": "Bader charges", "method": {"name": "r²SCAN, with Bader's analysis of the density", "program": "our DFT code", "known_error": "In our tests on over 100 crystals, our DFT code's and VASP's mean charges of an element differed by 0.01 e in the median, and by about 0.3 e at most, in perchlorates, where our DFT code's match a calculation with all the electrons."}, "notes": ["A Bader charge is not an oxidation state: in a salt it's usually smaller, and in an alloy it also counts how the atoms share the space.", "Our own script averages the atoms' charges, and gives any maximum of the density on a bond between two like atoms of a non-metal or metalloid to those atoms.", "Electrons between the atoms, as in an electride, count as an atom's unless the density has a maximum there.", "The values leave out spin–orbit coupling."], "structure": {"cell": {"a": 3.941, "b": 3.956, "c": 4.045}, "sites": [["Zr", "1a", 0, 0, 0], ["Rh", "1f", 0.5, 0.5, 0], ["Pd", "1g", 0, 0.5, 0.5], ["Pt", "1d", 0.5, 0, 0.5]], "relaxed_in": "r²SCAN", "starting_structure": "a calculated one from the Alexandria database"}, "values": {"mean_charges_e": {"Zr": 1.84, "Rh": -0.49, "Pd": -0.44, "Pt": -0.9}, "mean_basin_volumes_Å3": {"Zr": 11.9, "Rh": 16.4, "Pd": 15.9, "Pt": 18.8}}, "ground_state": {"method": "r²SCAN", "program": "our DFT code", "energy_above_hull_meV_per_atom": 18, "magnetic_order": "none"}, "run_times": {"this_property": ["Our DFT code, r²SCAN single point with Bader charges (4 atoms, 3,168 k-points): 49 s on 4 vCPUs (Intel Xeon)."]}}